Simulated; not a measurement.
{"property": "core-level binding energies and their shifts (XPS)", "surface": "bare NiAl(110)", "species": "AcOH (acetic acid), after a reaction on the surface. It is split into C2H3O (bonded to the surface's Al and Ni) and OH (bonded to the surface's Al and Ni). Within the adsorbate 1 C–O bond opened.", "structure_from": "r²SCAN+rVV10 in our DFT code relaxed it, after a search with a learned potential. That search was for the whole adsorbate and met this product on the way, so other products may lie lower, and the barrier to it wasn't calculated. In that functional it lies at -1.25 eV from the clean slab and the free adsorbate.", "series": ["Core levels of the products of the adsorption of the carboxylic acids, RCOOH, on bare NiAl(110), changing the group R", "Core levels of the products of the adsorption of AcOH on bare silicides and aluminides, changing the compound"], "slab": "The slab was cut from the bulk crystal, with 4 atomic layers. The lowest 2 are held at the bulk's places. Here its cell has 32 Ni, 32 Al, 2 C, 2 O and 4 H in all, on 0.92 nm², which makes 1.08 of the added species per nm².", "definition": "A binding energy is the energy that takes one electron out of that atom's core shell, with the other electrons relaxed and the nuclei held, as in the main line of an X-ray photoelectron spectrum (XPS). It counts from the Fermi level. For a shift from a gas, the clean face's work function is added. A shift is this line less the other, so that a positive one is a higher binding energy. Its initial-state part is the change in the depth of the shell's Kohn–Sham level without a hole, and its final-state part is the rest, which is negative where the hole is better screened. Satellites, multiplets and vibrations are left out.", "method": "Plane-wave PAW DFT in VASP 6.6.1, in r²SCAN, RPBE and PBEsol, all on that one structure, with a cutoff of 450 eV, real-space projectors, Gaussian smearing of 0.15 eV, a Γ-centred 3×3 mesh, and the Coulomb kernel cut off across the vacuum. The PAW files are Ni, Al_GW, C, O and H. Each energy is the difference of two self-consistent total energies, with and without the hole (ΔSCF). The hole is spherical and has no spin, and the rest of the core is frozen. The runs have no spin. The electron goes to the Fermi level. Our own classical correction, for a charge and its mirror image with the calculated dipole, takes out the repulsion of the hole's periodic images. Charges are Bader's, from critic2, and count the hole's own. They're only a rough guide to a shift, since a hole makes its atom's basin swell, and the border between two atoms of one element moves easily. So a species' gain of Bader electrons overstates what the hole draws from the slab, most of all where its atom is bonded to the surface. A bond here is a distance within about 0.4 Å of the sum of two covalent radii.", "scale": "The calculation gives only differences, so each functional is made to match one measured line of each element, which no shift depends on: O 1s at 539.9 eV in H2O gas (as given by Ozaki et al., 2016); C 1s at 290.84 eV in CH4 gas (as given by Wang and Chong, 2025); Ni 2p3/2 at 852.8 eV from the Fermi level in NiAl (as given by Hsu et al., 1988); Al 2p3/2 at 72.7 eV from the Fermi level in aluminium (as given by Preobrajenski et al., 2021).", "known_errors": "Our lab check was on faces of metals, clean and with atoms or small molecules. r²SCAN missed 19 measured shifts of the substrate's own top atoms by 0.07 eV on average, or 20% of their mean size (RPBE by 0.06 eV and PBEsol by 0.06 eV), and by 0.1 at most, and had the right sign in 15 of the 15 of 0.2 eV or more. It missed 34 binding energies by 0.20 eV on average, or 0.05% (RPBE by 0.26 eV and PBEsol by 0.27 eV), and by 0.7 at most. In a change of those from one species or surface to another it missed by 0.29 eV, or 23% of the changes' mean size. That met our own marks. It had no case like this one, with such a species on this sort of substrate, so these values' errors may be larger. The scale of Al is set in a metallic crystal, and carries over to other materials less well. On such scales r²SCAN's binding energies of gases were off from measurements by -0.1 to +0.1 eV for Sn, -1.2 to -0.3 eV for Ti, -1.1 to -0.3 eV for Cr, +0.3 to +0.4 eV for Fe and +0.2 to +0.9 eV for Co (at most 0.3%), and no other element was tested. A distance between such a line and another element's has that error too, and shifts between like compounds should be surer. On the molecules by which we chose the PAW files, r²SCAN's shifts differed on average from those of all-electron PySCF, whose whole core relaxes, by 0.03 eV for O (2%; 8 molecules; 0.05 eV in the final-state part alone), 0.05 eV for C (1%; 10 molecules; 0.03 eV in the final-state part alone), 0.08 eV for Ni (8%; 3 molecules; 0.23 eV in the final-state part alone) and 0.15 eV for Al (6%; 6 molecules; 0.09 eV in the final-state part alone). In tests on Al, Cu or Ru, a line moved by 0.02 eV on average and 0.07 at most with the holes twice as far apart, at the same coverage (6 holes, in PBEsol); by 0.01 eV on average and 0.02 at most with a finer k-mesh (6 holes, in PBEsol); by 0.04 eV on average and 0.14 at most with a cutoff of 600 eV and exact projectors (6 holes, in r²SCAN). At the top of a tall species the holes' distance moved one by 0.11 eV. No thicker slab of a metal was tested. No shift of a surface species from a free molecule was checked against measurements, and such a one also has the error of the face's vacuum level. The lines are for this coverage, and include the field of the species in the other cells. In three PBEsol tests outside metals, a quarter of the coverage moved a line by 0.14 to 0.37 eV, or 14 to 27% of the species' change to the vacuum level. A line also depends on its structure: bonds 0.02 Å shorter moved one molecule's Hf 4f by 0.22 eV.", "substrate": {"about": "Its own lines are of a hole in a supercell of 128 atoms of the bulk crystal, at the slab's calculated lattice. The scales' crystals have lattices of their own, so even a pure metal's line can differ a little from the one that sets its scale.", "binding_energy_eV": {"Ni 2p3/2": {"r²SCAN": 852.87, "RPBE": 852.87, "PBEsol": 852.87}, "Al 2p3/2": {"r²SCAN": 72.42, "RPBE": 72.48, "PBEsol": 72.46}}, "clean_face's_work_function_eV": {"r²SCAN": 4.83, "RPBE": 4.62, "PBEsol": 4.81}, "work_function_with_the_species_in_r²SCAN_eV": 4.16}, "lines": [{"line": "O 1s", "atom": "O1", "which_is": "O in OH, bonded to H, and to Al and Ni of the surface", "atoms_like_it_with_itself": 1, "bond_lengths_ang": {"H": [0.96], "surface Al": [1.8], "surface Ni": [2.07]}, "hydrogen_bonds": ["donated to O, 2.14 Å from the H"], "height_over_the_clean_face's_outermost_heavy_atom_ang": 1.4, "binding_energy_eV": {"r²SCAN": 531.3, "RPBE": 531.28, "PBEsol": 531.39}, "shifts": [{"from": "free AcOH's O bonded to H and C", "eV": {"r²SCAN": -4.01, "RPBE": -4.11, "PBEsol": -3.94}, "initial-state_part_in_r²SCAN_eV": -0.41, "final-state_part_in_r²SCAN_eV": -3.6}], "in_r²SCAN": {"bader_charge_without_and_with_the_hole_e": [-1.41, -0.93], "species'_gain_of_bader_electrons_with_the_hole": 0.44, "correction_for_the_hole's_images_already_included_eV": -0.01}}, {"line": "C 1s", "atom": "C2", "which_is": "C in C2H3O, bonded to O and C, and to Ni of the surface", "atoms_like_it_with_itself": 1, "bond_lengths_ang": {"O": [1.29], "C": [1.5], "surface Ni": [1.85]}, "height_over_the_clean_face's_outermost_heavy_atom_ang": 1.7, "binding_energy_eV": {"r²SCAN": 285.26, "RPBE": 285.16, "PBEsol": 285.37}, "shifts": [{"from": "free AcOH's C bonded to 2 O and C", "eV": {"r²SCAN": -5.18, "RPBE": -5.19, "PBEsol": -4.99}, "initial-state_part_in_r²SCAN_eV": -0.04, "final-state_part_in_r²SCAN_eV": -5.14}], "in_r²SCAN": {"bader_charge_without_and_with_the_hole_e": [0.54, -0.36], "species'_gain_of_bader_electrons_with_the_hole": 1.17, "correction_for_the_hole's_images_already_included_eV": 0.0}}, {"line": "O 1s", "atom": "O3", "which_is": "O in C2H3O, bonded to C, and to Al of the surface", "atoms_like_it_with_itself": 1, "bond_lengths_ang": {"C": [1.29], "surface Al": [1.88]}, "hydrogen_bonds": ["accepted from O, 2.14 Å from the H"], "height_over_the_clean_face's_outermost_heavy_atom_ang": 1.8, "binding_energy_eV": {"r²SCAN": 531.42, "RPBE": 531.38, "PBEsol": 531.53}, "shifts": [{"from": "free AcOH's O bonded to C", "eV": {"r²SCAN": -1.94, "RPBE": -2.1, "PBEsol": -1.92}, "initial-state_part_in_r²SCAN_eV": 1.83, "final-state_part_in_r²SCAN_eV": -3.77}], "in_r²SCAN": {"bader_charge_without_and_with_the_hole_e": [-1.34, -0.84], "species'_gain_of_bader_electrons_with_the_hole": 0.79, "correction_for_the_hole's_images_already_included_eV": -0.01}}, {"line": "C 1s", "atom": "C4", "which_is": "C in C2H3O, bonded to 3 H and C", "atoms_like_it_with_itself": 1, "bond_lengths_ang": {"H": [1.09, 1.09, 1.1], "C": [1.5]}, "height_over_the_clean_face's_outermost_heavy_atom_ang": 2.9, "binding_energy_eV": {"r²SCAN": 284.84, "RPBE": 284.86, "PBEsol": 284.83}, "shifts": [{"from": "free AcOH's C bonded to 3 H and C", "eV": {"r²SCAN": -1.91, "RPBE": -2.02, "PBEsol": -1.92}, "initial-state_part_in_r²SCAN_eV": 0.61, "final-state_part_in_r²SCAN_eV": -2.52}], "in_r²SCAN": {"bader_charge_without_and_with_the_hole_e": [0.0, -1.12], "species'_gain_of_bader_electrons_with_the_hole": 0.63, "correction_for_the_hole's_images_already_included_eV": -0.1}}, {"line": "Ni 2p3/2", "atom": "Ni5", "which_is": "surface Ni bonded to 6 Al and 4 Ni, and to C of the species", "atoms_like_it_with_itself": 1, "bond_lengths_ang": {"Al": [2.42, 2.44, 2.47, 2.48, 2.51, 2.65], "Ni": [2.77, 2.84, 2.91, 2.97], "species C": [1.85]}, "height_over_the_clean_face's_outermost_heavy_atom_ang": -0.1, "binding_energy_eV": {"r²SCAN": 853.5, "RPBE": 853.45, "PBEsol": 853.42}, "shifts": [{"from": "the substrate's own line", "eV": {"r²SCAN": 0.63, "RPBE": 0.58, "PBEsol": 0.55}, "initial-state_part_in_r²SCAN_eV": 0.68, "final-state_part_in_r²SCAN_eV": -0.05}], "in_r²SCAN": {"bader_charge_without_and_with_the_hole_e": [-1.36, -0.71], "correction_for_the_hole's_images_already_included_eV": 0.0}}, {"line": "Al 2p3/2", "atom": "Al6", "which_is": "surface Al bonded to 6 Ni and 3 Al, and to O of the species", "atoms_like_it_with_itself": 2, "bond_lengths_ang": {"Ni": [2.43, 2.51, 2.52, 2.52, 2.62, 2.63], "Al": [2.83, 2.87, 2.99], "species O": [1.8]}, "height_over_the_clean_face's_outermost_heavy_atom_ang": 0.0, "binding_energy_eV": {"r²SCAN": 72.85, "RPBE": 72.88, "PBEsol": 72.85}, "shifts": [{"from": "the substrate's own line", "eV": {"r²SCAN": 0.42, "RPBE": 0.41, "PBEsol": 0.39}, "initial-state_part_in_r²SCAN_eV": 0.38, "final-state_part_in_r²SCAN_eV": 0.04}], "in_r²SCAN": {"bader_charge_without_and_with_the_hole_e": [1.88, 0.59], "range_of_the_like_atoms'_initial-state_shifts_from_this_one_eV": [0.0, 0.11], "correction_for_the_hole's_images_already_included_eV": 0.0}}, {"line": "Ni 2p3/2", "atom": "Ni7", "which_is": "surface Ni bonded to 6 Al and 4 Ni, and to O of the species", "atoms_like_it_with_itself": 1, "bond_lengths_ang": {"Al": [2.4, 2.42, 2.43, 2.47, 2.54, 2.62], "Ni": [2.77, 2.77, 2.9, 3.01], "species O": [2.07]}, "height_over_the_clean_face's_outermost_heavy_atom_ang": -0.1, "binding_energy_eV": {"r²SCAN": 852.37, "RPBE": 852.37, "PBEsol": 852.37}, "shifts": [{"from": "the substrate's own line", "eV": {"r²SCAN": -0.5, "RPBE": -0.5, "PBEsol": -0.5}, "initial-state_part_in_r²SCAN_eV": -0.31, "final-state_part_in_r²SCAN_eV": -0.19}], "in_r²SCAN": {"bader_charge_without_and_with_the_hole_e": [-1.31, -0.57], "correction_for_the_hole's_images_already_included_eV": 0.0}}], "agreement_of_the_functionals": {"shifts_whose_sign_they_agree_on": 7, "shifts_whose_sign_they_disagree_on": 0, "their_mean_span": "0.11 eV, or 5% of the shifts' mean size"}, "clean_face's_top_atoms'_binding_energies_in_r²SCAN_eV": ["Al bonded to 6 Ni and 4 Al, 0.0 Å deep: 72.25", "Ni bonded to 6 Al and 4 Ni, 0.2 Å deep: 852.50", "Al bonded to 8 Ni and 6 Al, 2.1 Å deep: 72.27", "Ni bonded to 8 Al and 6 Ni, 2.1 Å deep: 852.83"], "structure": {"about": "In Å, with z along the outward normal. The atoms with lines are numbered, and the rest of the species and the slab's nearest atoms follow.", "cell_ang": [[11.43, 0.0, 0.0], [-5.715, 8.082, 0.0], [0.0, 0.0, 20.0]], "atoms": ["O1 0.00 0.00 0.00", "C2 -1.49 -2.66 0.29", "O3 -2.21 -1.59 0.45", "C4 -1.08 -3.30 1.58", "Ni5 -1.01 -3.16 -1.42", "Al6 0.47 -1.14 -1.32", "Ni7 -1.03 1.00 -1.49", "H -0.17 -2.79 1.92", "H -0.83 -4.35 1.45", "H -1.85 -3.17 2.34", "H -0.57 -0.25 0.74", "Al -2.56 -1.01 -1.30", "Al -2.44 0.97 -3.43", "Al 0.40 0.96 -3.44", "Al -2.46 -5.10 -1.39", "Ni 1.90 -3.10 -1.56", "Al -2.46 2.96 -1.34", "Al 0.45 -5.12 -1.37", "Al -2.44 -3.06 -3.44", "Al 0.42 3.00 -1.40", "Al 0.42 -3.06 -3.45", "Ni -1.03 -1.07 -3.34", "Ni 1.84 -1.04 -3.43", "Ni 1.97 0.99 -1.62", "Ni -1.01 -5.05 -3.44", "Ni -1.03 2.97 -3.45", "Al 3.30 -1.07 -1.35", "Ni -3.94 0.97 -1.56", "Ni -3.98 -3.09 -1.61"]}, "run_times": ["the ground state of a slab in VASP, in PBEsol and then RPBE and then r²SCAN (72 atoms): 668 s on 16 vCPUs (Intel Xeon).", "a core hole of a slab in VASP, in PBEsol and then RPBE and then r²SCAN, 7 runs (72 atoms): 626 to 1,256 s each on 16 vCPUs (AMD EPYC, Intel Xeon)."]}